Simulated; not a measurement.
{"formula": "NbRuB", "space_group": "Pmma", "property": "surface energy and work function", "of": {"face": "(1 0 0)", "terminations": ["B, with Nb at 0.42 Å beneath it as cut", "Ru, with NbRuB at 1.36 Å beneath it as cut"]}, "method": {"name": "r²SCAN on a slab", "program": "dft", "known_error": "In our r²SCAN tests, work functions were 0.2 eV too low on average and up to 0.7 (37 faces of 16 crystals), and five elements' mean surface energies within 21% of measurement; compounds' are untested."}, "notes": ["The surface stress is rough: in our test on one face of a metal, it went from 0.8 to 1.9 N/m with the mesh and the thickness.", "The slab's two sides differ, so its energy and stress are their means, and any pair of numbers is in the order of the terminations.", "The slab is bare and stoichiometric. A learned potential (PET-OMat) chose its cut and starting positions, from which r²SCAN relaxed it, with its middle held. A reconstruction may have been missed, and no other thickness was tried."], "caution": "The crystal's structure or ground state is in some doubt; see the notes after the results.", "structure": {"cell": {"a": 10.908, "b": 3.149, "c": 6.369}, "sites": [["Nb", "2e", 0.25, 0, 0.1434], ["Nb", "4i", 0.0439, 0, 0.7771], ["Ru", "2f", 0.25, 0.5, 0.7966], ["Ru", "4j", 0.1254, 0.5, 0.4273], ["B", "2e", 0.25, 0, 0.5491], ["B", "4j", 0.0826, 0.5, 0.0493]], "relaxed_in": "r²SCAN", "starting_structure": "a calculated one from the Materials Project", "slab": {"atoms": 18, "thickness_A": 10.9, "surface_cell": {"a": 3.15, "b": 6.37, "gamma": 90.0}}}, "values": {"mean_surface_energy_J_per_m2": 3.0, "work_function_eV": [4.03, 4.01], "mean_tensile_surface_stress_averaged_over_directions_N_per_m": 2.8, "outer_atoms_move_out_from_slab_middle_A": [{"B": -0.27}, {"Ru": -0.12}]}, "ground_state": {"method": "r²SCAN", "program": "dft", "energy_above_hull_meV_per_atom": 9, "magnetic_order": "none"}, "notes_on_the_results": {"notes": ["The cut breaks 29.9 Nb–Ru (2.75 to 2.87 Å), 15.0 Nb–B (2.48 to 2.68 Å), 10.0 Nb–Nb (3.24 to 3.25 Å), 10.0 Ru–B (2.43 to 2.45 Å) and 5.0 Ru–Ru (2.89 Å) bonds per nm², for the two new faces together.", "Another cut of this face gives 3.12 J/m², as the mean of its two sides.", "The remaining notes are on the crystal's structure and ground state.", "Learned potentials relaxed some other structures of this formula and put them higher, and DFT didn't calculate them, so one may still be lower."]}, "run_times": {"this_property": ["The learned potential PET-OMat, first guess at the structure, which DFT may not use (18 atoms): 9 s on 4 vCPUs (AMD EPYC).", "The learned potential PET-OMat, screening and relaxations of candidate slabs, 3 runs (at most 112 atoms): from 66 s (1 face) to 3.7 min (13 faces) on 16 vCPUs (AMD EPYC), summing to 6.0 min.", "r²SCAN relaxation in a fixed cell (90 atoms, 18 k-points, cell with vacuum, 7 steps): 3.3 min on 16 vCPUs (Intel Xeon).", "r²SCAN relaxation in a fixed cell, 2 runs (cell with vacuum): 1.9 min (18 atoms, 72 k-points, 7 steps) and 4.4 min (36 atoms, 48 k-points, 6 steps) on 4 vCPUs (Intel Xeon).", "r²SCAN single point (90 atoms, 32 k-points, cell with vacuum): 6 s on one H100 GPU.", "r²SCAN single point, 5 runs: from 38 s (18 atoms, 990 k-points) to 2.5 min (18 atoms, 960 k-points) on 4 vCPUs, summing to 7.2 min.", "r²SCAN relaxation in a fixed cell (36 atoms, 36 k-points, cell with vacuum, 6 steps): 63 s on 16 vCPUs (AMD EPYC).", "r²SCAN single point, 2 runs (36 atoms): 57 s (540 k-points) and 67 s (90 k-points, cell with vacuum) on 16 vCPUs (AMD EPYC).", "Together these used 4.2 vCPU-hours and 6 s of an H100.", "These runs were for 4 cuts of its faces together."]}}